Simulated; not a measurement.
{"formula": "Rb2NaCdCl5", "space_group": "Cmc2_1", "property": "spin–orbit splittings at the band edges", "method": {"name": "r²SCAN with spin–orbit coupling", "program": "dft", "known_error": "In our tests on 11 semiconductors with no atom heavier than tellurium, r²SCAN's split-off energies were typically 5% under the measured ones (in Carrier and Wei, arXiv:cond-mat/0403409), while its gaps are usually too narrow, and its spin splittings have had only one test against measurement (Sakano et al., arXiv:1205.3005)."}, "notes": ["The bands, and so the gap, were made self-consistent with spin–orbit coupling, with no atom moved.", "Coordinates of k are in the reciprocal axes of the conventional cell.", "The remaining notes are on the crystal's structure and ground state.", "The gap of a halide in r²SCAN+rVV10 is typically 25 to 35% too narrow, by our tests."], "caution": "The crystal's structure or ground state is in some doubt; see the notes after the results.", "values": {"r²SCAN_gap_without_the_coupling_eV": 4.11, "r²SCAN_gap_with_the_coupling_eV": 4.1, "valence_top_at": "near k = (0.03, 0.97, 0)", "conduction_bottom_at": "Γ", "valence_spin_splitting_meV": 8, "valence_spin_splitting_coefficient_α_eV_Å": 0.13, "conduction_spin_splitting_meV": 0, "conduction_spin_splitting_coefficient_α_eV_Å": "under 0.05"}, "structure": {"cell": {"a": 4.147, "b": 17.713, "c": 13.768}, "sites": [["Rb", "4a", 0, 0.1004, 0], ["Rb", "4a", 0, 0.1418, 0.3826], ["Na", "4a", 0, 0.4699, 0.2233], ["Cd", "4a", 0, 0.2121, 0.6639], ["Cl", "4a", 0, 0.0693, 0.6203], ["Cl", "4a", 0, 0.2761, 0.0368], ["Cl", "4a", 0, 0.3125, 0.2889], ["Cl", "4a", 0, 0.357, 0.6865], ["Cl", "4a", 0, 0.4918, 0.9025]], "relaxed_in": "r²SCAN+rVV10", "starting_structure": "a calculated one from the Alexandria database"}, "ground_state": {"method": "r²SCAN+rVV10", "program": "dft", "energy_above_hull_meV_per_atom": 52, "magnetic_order": "none"}, "notes_on_the_results": {"notes": ["Without the coupling, neither edge is a threefold level that lies clear of the other bands, so no split-off energy is given.", "Spins at the valence edge: the band's two branches lie 8.0 meV apart. The edge lies 0.043 Å⁻¹ from the zone-boundary point k = (0, 1, 0), where time reversal makes them meet, and 1.8 meV higher than the band there. Near that point they part by 2αk, with a linear coefficient α of 0.13 eV Å along [1 0 0] and next to nothing across it. The spins keep mostly to one axis, along [0 1 0]. Their component along it makes up 100% of their squared length, with each direction of k weighted by its splitting squared. Rashba's pattern makes up 46% of the spins' squared length, with the same weights.", "Spins at the conduction edge: the band's two branches lie within 1 meV of each other. Near Γ they have no splitting that is linear in k, or one with a coefficient under 0.05 eV Å. The fit gives about 0.006, which is too small to be resolved here.", "The remaining notes are on the crystal's structure and ground state.", "The crystal's relaxation moved far from the starting structure."]}, "run_times": {"this_property": ["r²SCAN single point, 2 runs (18 atoms): 23 s (20 k-points) and 57 s (96 k-points) on 4 vCPUs (Intel Xeon).", "r²SCAN single point with band energies (18 atoms, 20 k-points, bands at 54 k-points): 17 s on 16 vCPUs (Intel Xeon).", "r²SCAN single point with band energies (18 atoms, 20 k-points, bands at 11 k-points): 23 s on 4 vCPUs (Intel Xeon).", "r²SCAN+SOC single point with band energies (18 atoms, 20 k-points, with a search for the band edges over many further k-points): 2.2 min on 16 vCPUs (Intel Xeon).", "Together these used 47 vCPU-minutes."]}}